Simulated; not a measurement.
{"formula": "NaTiVF6", "space_group": "C2/c", "property": "effective masses", "method": {"name": "r²SCAN+U without spin–orbit coupling or phonons, as the bare bands' conductivity masses, averaged over each edge's carriers at 300 K", "program": "The DFT code and BoltzTraP2 26.3.1"}, "notes": ["A carrier's mass is the harmonic mean over directions.", "The distance to the next band is the least at one k-point, among the states within 0.1 eV of the edge.", "A density-of-states mass is that of one band with both spins which would hold as many carriers.", "The moments are held in their order, which a real crystal may have lost at 300 K. Another order, even of nearly the same energy, can halve or double a heavy mass.", "Values are capped at 50 mₑ. A heavier mass is only rough, and the interpolation's noise can make it far too light.", "These masses can depend strongly on the U, and with the same U two codes differed by a quarter in one of our tests. Real carriers in such a crystal may hop as small polarons, which are left out.", "Coordinates of k are in the reciprocal axes of the conventional cell.", "The remaining notes are on the crystal's structure and ground state.", "The crystal's structure is within 0.1 Å of space group P-31c.", "In our tests on five chlorides and bromides, the gap in r²SCAN with a U was up to 1.5 eV too narrow. We have tested no fluoride, whose gap may be several eV too narrow.", "r²SCAN+U can choose the wrong magnetic order, or give one to a crystal that really has none.", "With a U, an order of the d orbitals can distort a crystal far more than it really does."], "caution": "Some of these results are doubtful; see the notes after them.", "structure": {"cell": {"a": 5.394, "b": 9.384, "c": 9.399, "beta": 90.25}, "sites": [["Na", "4a", 0, 0, 0], ["Ti", "4e", 0, 0.3339, 0.25], ["V", "4e", 0, 0.6691, 0.25], ["F", "8f", 0.1435, 0.4937, 0.3602], ["F", "8f", 0.1642, 0.181, 0.3601], ["F", "8f", 0.1846, 0.1732, 0.8632]], "relaxed_in": "r²SCAN+U (U = 1.4 eV on Ti and 1 eV on V)", "starting_structure": "a calculated one from the Alexandria database"}, "values": {"electron_mass_mₑ": "over 50", "electron_masses_by_direction_mₑ": {"along a": "over 50", "along b": "over 50", "along c": "over 50"}, "electron_density_of_states_mass_mₑ": 41, "effective_density_of_conduction_states_at_300_K_per_cm3": 6.6e+21, "conduction_bottom_at": "near k = (0.64, 0.01, 0.24)", "distance_to_the_next_conduction_band_of_its_spin_eV": 0.0, "distance_to_the_conduction_bottom_of_the_other_spin_eV": 0.63, "hole_mass_mₑ": "over 50", "hole_masses_by_direction_mₑ": {"at 2° from [101]": "over 50", "at 28° from a": "over 50", "along b": "over 50"}, "hole_density_of_states_mass_mₑ": 34, "effective_density_of_valence_states_at_300_K_per_cm3": 4.9e+21, "valence_top_at": "Γ", "distance_to_the_next_valence_band_of_its_spin_eV": 0.0, "distance_to_the_valence_top_of_the_other_spin_eV": 0.55}, "ground_state": {"method": "r²SCAN+U", "program": "dft", "energy_above_hull_meV_per_atom": 38, "magnetic_order": "ferrimagnetic", "kind_of_order_is_decided_in_this_method": false}, "notes_on_the_results": {"notes": ["Electrons, whose edge lies at a point near k = (0.64, 0.01, 0.24): 110 mₑ along a, 270 along b and 600 along c, with a harmonic mean of 210. Their density-of-states mass, that of one band with both spins which would hold as many carriers as all their valleys do, is 41.0 mₑ. At the edge's own wavevector, the next band of its spin lies 0.01 eV higher. Among the states within 0.1 eV of the edge, that vertical distance falls to zero. The other spin's edge lies about 0.63 eV higher.", "Holes, whose edge lies at Γ: 110 mₑ at 2° from [101], 310 at 28° from a and 380 along b, with a harmonic mean of 200. Their density-of-states mass, that of one band with both spins which would hold as many carriers as all their valleys do, is 33.5 mₑ. At the edge's own wavevector, the next band of its spin lies 0.04 eV lower. Among the states within 0.1 eV of the edge, that vertical distance falls to zero. The other spin's edge lies about 0.55 eV lower.", "HSE06 puts the conduction bottom at zone-boundary point k = (0, 1, 0), so the electrons' masses may differ from these.", "The gap of these bands, 1.57 eV, is well under HSE06's, 2.79, but HSE06 can overstate the gaps of such compounds, so either may be the nearer.", "The remaining notes are on the crystal's structure and ground state.", "The crystal's relaxation began in space group P-31c with 18 atoms in the primitive cell, and didn't keep that symmetry.", "The magnetic order is undecided, since the lowest states are too close to rank with confidence."], "on_the_method": {"known_error": "We have no test on magnets or on bands as narrow as its electrons' and holes', whose masses depend strongly on the functional and the U, and whose real carriers often hop as small polarons."}}, "run_times": {"this_property": ["r²SCAN+U single point with band energies, 5 runs (18 atoms, 160 k-points, spin-polarised): from 17 s (bands at 40 k-points) to 69 s (bands at 320 k-points) on 16 vCPUs (Intel Xeon), summing to 3.3 min.", "BoltzTraP2, band interpolation and Boltzmann transport (18 atoms, 10 bands, 78 irreducible k-points): 6 s on 4 vCPUs (AMD EPYC).", "Together these used 53 vCPU-minutes."]}}